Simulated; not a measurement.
{"material": "amorphous Hf₄₈Y₂₆Al₂₀Zr₆ oxide", "nominal_atomic_percent": {"Al": 7.22, "Hf": 17.33, "O": 63.9, "Y": 9.39, "Zr": 2.17}, "how_its_cells_were_made": "The learned potential PET-MAD-S 1.6 cooled 6 melts of about 98 atoms (starting temperature 4200 to 4500 K) at 93 to 99 K/ps, with its pressure corrected to DFT's, to 45% of their starting temperature, and then to 300 K in a few ps. VASP, in r²SCAN+rVV10 without spin, then relaxed each glass's atoms and volume at 0 K. Springs kept the hot anions from pairing. So fast a quench leaves more disorder than a real glass has, and the composition may really crystallise or unmix.", "cell": "Number 2 of 6. One cell's values scatter about the glass's.", "atoms_in_the_cell": {"Al": 7, "Hf": 17, "O": 62, "Y": 9, "Zr": 2}, "structure": {"method": "A learned potential's quench, last relaxed in r²SCAN+rVV10 by our DFT code.", "cubic_cell_side_angstrom": 10.541, "positions_angstrom": {"Al": [[3.05, 4.55, 5.29], [8.11, 3.16, 0.12], [8.23, 9.92, 10.12], [5.46, 1.92, 9.86], [1.72, 5.63, 7.5], [6.18, 8.31, 0.27], [7.47, 1.6, 7.9]], "Hf": [[0.49, 4.61, 0.09], [8.21, 9.43, 2.9], [5.48, 9.62, 7.85], [2.26, 9.96, 7.38], [2.82, 2.53, 2.52], [8.49, 2.52, 4.36], [10.35, 1.22, 1.98], [3.61, 7.5, 2.3], [2.95, 10.29, 0.34], [3.03, 10.25, 4.19], [5.86, 4.73, 3.65], [1.98, 7.3, 4.93], [5.91, 8.51, 5.02], [2.89, 7.18, 9.69], [0.75, 2.12, 5.39], [8.17, 5.74, 1.39], [10.5, 1.09, 9.0]], "O": [[1.53, 0.94, 3.73], [4.52, 3.56, 2.28], [1.89, 3.97, 6.66], [4.59, 3.37, 9.46], [10.26, 5.77, 1.75], [2.29, 1.3, 6.54], [4.61, 6.35, 9.07], [8.28, 1.06, 2.75], [7.93, 4.95, 3.49], [1.67, 3.88, 1.59], [5.71, 1.24, 8.19], [9.64, 0.87, 4.93], [7.52, 2.18, 6.25], [10.31, 2.73, 3.36], [6.76, 6.69, 0.35], [2.19, 3.31, 4.3], [9.33, 8.48, 10.17], [10.16, 9.7, 2.33], [1.71, 8.75, 0.18], [8.01, 2.89, 8.89], [0.57, 3.06, 9.26], [6.17, 9.87, 3.51], [4.5, 1.04, 0.49], [0.66, 6.65, 10.19], [10.52, 5.8, 7.7], [2.77, 5.69, 3.89], [7.58, 5.2, 6.96], [3.67, 9.39, 8.8], [5.23, 6.23, 2.46], [8.44, 0.25, 8.46], [6.94, 4.13, 1.15], [7.19, 9.59, 1.11], [4.44, 8.38, 0.54], [8.96, 7.89, 7.11], [5.53, 7.9, 6.93], [8.04, 8.51, 4.71], [4.76, 4.03, 5.49], [9.81, 3.8, 5.41], [3.93, 8.2, 4.3], [4.18, 10.18, 6.11], [1.59, 7.69, 2.87], [1.77, 1.21, 1.19], [1.7, 9.24, 5.51], [3.04, 6.09, 6.33], [4.19, 1.32, 3.77], [6.95, 1.72, 0.22], [8.68, 7.59, 2.22], [6.67, 9.15, 9.34], [3.27, 9.69, 2.29], [6.7, 10.17, 6.28], [0.27, 9.78, 7.91], [10.2, 1.87, 7.2], [0.22, 6.46, 4.93], [1.82, 7.62, 7.9], [2.25, 5.08, 9.11], [6.5, 2.67, 3.9], [9.58, 0.49, 0.13], [9.67, 2.9, 0.93], [3.06, 6.19, 0.89], [2.01, 0.76, 9.11], [8.99, 4.92, 10.2], [6.17, 6.43, 4.93]], "Y": [[4.99, 5.08, 0.4], [8.56, 6.39, 5.42], [5.39, 1.68, 5.61], [2.61, 2.9, 8.46], [9.32, 4.02, 7.6], [5.5, 5.75, 7.09], [0.58, 4.79, 3.46], [6.04, 1.2, 2.21], [8.96, 9.93, 6.39]], "Zr": [[0.13, 7.87, 1.36], [10.3, 7.72, 8.54]]}}, "density": {"method": "The volume that VASP's r²SCAN+rVV10 gave after the learned potential's quench.", "known_error": "It was 4% from the measured density (root mean square) in 45 oxide glasses and dense films.", "g_per_cm3": 7.37}, "thermal_conductivity": {"method": "Calculated by the harmonic theory of Allen and Feldman, in r²SCAN+rVV10 without spin, by our plane-wave PAW DFT code. That relaxed the cell's atoms again at its volume, to 0.003 eV/Å, and found its force constants by perturbation theory, at 500 eV and Γ. They were interpolated to 4×4×4 wavevectors, with the long-ranged forces of the Born charges. A mode's diffusivity sums its couplings to the others by the heat flux, and we gave that sum's delta function a Gaussian's standard deviation of 1.2 meV, which is four spacings of the lower half of the modes. The modes have Bose–Einstein statistics, and the structure is frozen at every temperature. Anharmonicity, the long free paths of sound waves, any electrons' heat and a film's interfaces are left out.", "known_error": "It usually reads low, and it failed its check on films. For about 55 bulk oxide glasses at room temperature, it gave a median 0.8 of the measured value, and 0.65 to 1.1 for eight in ten. About a quarter of those were measured as diffusivities, which we multiplied by our own heat capacities. For 19 oxide and nitride films the median was 0.8 too, but that range was 0.5 to 1.6, and it predicted the changes between one laboratory's films no better than assuming none. In–Zn and In–Ga–Zn oxides read 0.45 to 0.75, and no oxide of Hf or Zr could be checked. Other temperatures are nearly unchecked, and the cold values can be much lower still, as Si₃N₄'s was at 100 K.", "at_300_k_w_per_m_k": 0.95, "along_x_y_and_z_at_300_k_w_per_m_k": [0.926, 0.966, 0.958], "by_temperature_w_per_m_k": {"100 K": 0.433, "150 K": 0.625, "200 K": 0.77, "250 K": 0.875, "300 K": 0.95, "400 K": 1.04, "500 K": 1.09, "600 K": 1.13}}, "dielectric_response": {"method": "Perturbation theory in r²SCAN+rVV10 by our DFT code, on a shifted 2×2×2 mesh, with the ions' part from the harmonic modes at Γ. One soft mode can dominate that part in a cell.", "known_error": "These weren't themselves checked against measurements. In 356 oxide cells both constants were a median 2% above those of a method in VASP, whose static constant erred by about 25% against measured oxides. That one was 1.6 to 1.8 times too high for five of nine films with much La or Zr, and only 0.4 to 0.6 of the four highest measured constants, those of Nb₂O₅, SrTa₂O₆, LaLuO₃ and a bismuth borate.", "electronic_dielectric_constant": 4.13, "static_dielectric_constant": 19.8, "mean_born_charges_e": {"Al": 2.94, "Hf": 4.88, "O": -2.39, "Y": 3.85, "Zr": 4.96}}, "run_times": ["r²SCAN+rVV10 relaxation, perturbation theory with a field and Allen–Feldman sums in our DFT code (97 atoms): 525 s on 16 vCPUs (AMD EPYC)."]}